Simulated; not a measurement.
{"formula": "CaAuBi", "space_group": "F-43m", "property": "optical response and colour of a metal", "method": {"name": "r²SCAN+rVV10", "program": "dft", "known_error": "In our tests on 21 metals, its reflectance near 633 nm missed the measured one by 4 percentage points in the median, but by 19 to 28 in copper, TiN and AuAl₂, and in an earlier test by 38 in VN."}, "notes": ["The spectrum is that of independent particles, without local fields or spin–orbit coupling. The free electrons' damping isn't calculated, but taken as 0.1 eV. The transitions between bands are smeared by 0.1 eV, and their lifetimes, which would smooth peaks and dips, are left out.", "A reflectance is a flat surface's at normal incidence, and the colour is that of its mirror reflection in daylight. They and ε are means over polarisations. The film is free-standing and has that mean ε, and the sunlight is AM1.5G. The sphere is far smaller than the wavelength, and a value for a range is a mean over photon energy.", "r²SCAN+rVV10 puts the filled d bands of Au too high, so any transitions from them begin too low, in a true metal by some tenths of an eV.", "The lowest plasmon is taken as the first energy at which ε₁ rises through zero with an ε₂ under 2, or under 5 if that zero is sharp. The strongest peak of energy loss can lie far higher. Over 8 eV ε₁ often grazes zero, so the plasmon can be many eV wide, and another zero could have counted. Its energy hasn't been tested against measurement."], "caution": "The crystal's structure or ground state is in some doubt; see the notes after the results.", "structure": {"cell": {"a": 6.866}, "sites": [["Ca", "4a", 0, 0, 0], ["Au", "4c", 0.25, 0.25, 0.25], ["Bi", "4b", 0.5, 0.5, 0.5]], "relaxed_in": "r²SCAN+rVV10", "starting_structure": "a measured one from the Crystallography Open Database"}, "values": {"unscreened_plasma_energy_of_free_electrons_eV": 1.73, "lowest_plasmon_eV": 11.82, "interband_onset_eV": null, "reflectance_percent": {"450 nm": 52, "550 nm": 47, "633 nm": 48, "650 nm": 48}, "permittivity_at_633_nm": {"ε1": 10, "ε2": 19}, "interband_ε2": {"0.5 eV": 17, "0.75 eV": 14, "1 eV": 13, "1.25 eV": 15, "1.5 eV": 18, "2 eV": 19, "3 eV": 18, "5 eV": 6.4}, "colour_CIELAB": {"L*": 75, "a*": 2, "b*": -4, "C*": 5}, "sunlight_absorbed_by_an_opaque_piece_percent": 53, "daylight_through_a_10_nm_film_percent": 24, "absorption_of_a_small_sphere_in_water_um2_per_um3": {"400 to 700 nm": 12, "700 to 1350 nm": 3.8}, "mean_interband_ε2_from_800_to_2500_nm": 15}, "ground_state": {"method": "r²SCAN+rVV10", "program": "dft", "energy_above_hull_meV_per_atom": 0, "magnetic_order": "none"}, "notes_on_the_results": {"notes": ["The mean ε₁ first rises through zero at 0.27 eV, but with an ε₂ of 29 that is too damped to count as a plasmon. The lowest zero that is sharp, or has little loss, is the plasmon at 11.82 eV.", "Up to 8 eV, the mean ε₂ of the transitions between bands has local peaks of 20 at 2.8 eV, 9.5 at 4.2 eV and 8.7 at 6.0 eV. It is already over 1 at 0.3 eV, the lowest energy that is looked at, so no onset is given. A clear window, in which it stays under 1 just above the plasmon, is looked for only where the plasmon lies under 5 eV.", "Between 0.5 and 5 eV, a small sphere of it in water absorbs with its most prominent peak at 3.57 eV, where its cross-section for each volume is 49 μm² per μm³ and ε is −1.5 + 7.2i. By 5 eV that cross-section has risen further, to 63. The sphere's plasmon needs ε₁ near −3.5 and a small ε₂.", "The remaining notes are on the crystal's structure and ground state.", "Learned potentials relaxed some other structures of this formula and put them higher, and DFT didn't calculate them, so one may still be lower."]}, "run_times": {"this_property": ["r²SCAN+rVV10 single point with independent-particle optics (3 atoms, 9×9×9 k-mesh, 28 empty bands): 81 s on 4 vCPUs (Intel Xeon)."]}}